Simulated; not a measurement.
{"formula": "RbSrMoF6", "space_group": "Imma", "property": "orbital make-up of the electronic states", "method": {"name": "r²SCAN+U (U = 2.7 eV on Mo), with Löwdin's projections of the states", "program": "our DFT code", "known_error": "In our tests on eleven compounds of Cr to Ni, VASP's U, which acts on other orbitals than our DFT code's, gave the d states 1 to 9 points more of the valence edge, in one made the lowest empty state another band's, and moved the d states' centre up by up to 0.4 eV and the anion's p down by up to 0.6 in the five where those were compared, while another choice of orbitals often changes a share by 10 to 60% of itself."}, "notes": ["Our DFT code projects the states on free atoms' orbitals, made orthogonal by Löwdin's method, and our own script averages over energy, so counts and shares are approximate.", "A shell's centre is the mean energy of the middle 80% of its filled states, over all its element's atoms, and its marks are the means around their 10% and 90% points. Its count includes its share of the bonds, so a formally empty shell has one too.", "What a shell has below the lowest energy that is counted, as in the 2s bands of N, O and F, is left out, so its count can be short.", "Energies are from the valence-band top, and states are counted down to −12 eV, or −17 for Rb 4p. A shell may have gaps between its marks, so its centre is a mean and needn't be a level. Weight in a distant band can pull a mark far out, and the centre too.", "The U lowers the filled states of the shell that it acts on and raises the empty ones, so these figures depend on its size.", "The shares of the highest filled and the lowest empty state are means over any states that are degenerate with them. Those within 0.3 eV can differ, since a flatter band nearby can outweigh that state.", "The rest of the states lies in shells that aren't named, such as most elements' outer s, or in no orbital, as between the atoms. Most metals' empty p shells aren't projected on, so their neighbours' counts and shares take in part of that weight.", "The empty d shell of Sr is projected on for the shares, and not for the counts.", "The d shell of Sr is wide enough to take in part of the neighbours' states, so its weight in the filled states can be too high.", "These states are calculated without spin–orbit coupling, which would split Rb 4p.", "The remaining notes are on the crystal's structure and ground state.", "The gap in r²SCAN+U may be too narrow, but a U on Mo or W can also open a gap in a crystal that is really a metal.", "r²SCAN+U can choose the wrong magnetic order, or give one to a crystal that really has none."], "caution": "The crystal's structure or ground state is in some doubt; see the notes after the results.", "structure": {"cell": {"a": 7.578, "b": 7.967, "c": 10.671}, "sites": [["Rb", "4e", 0, 0.25, 0.5982], ["Sr", "4a", 0, 0, 0], ["Mo", "4c", 0.25, 0.25, 0.25], ["F", "4e", 0, 0.25, 0.1675], ["F", "4e", 0, 0.25, 0.8803], ["F", "16j", 0.2159, 0.0692, 0.3833]], "relaxed_in": "r²SCAN+U (U = 2.7 eV on Mo)", "starting_structure": "a calculated one from the Alexandria database"}, "values": {"filled_shells": {"Rb 4p": {"electrons_per_atom": 6.0, "centre_eV": -9.41, "lower_mark_eV": -9.5, "upper_mark_eV": -9.3}, "Mo 4d": {"electrons_per_atom": 3.9, "centre_eV": -2.68, "lower_mark_eV": -6.5, "upper_mark_eV": 0.0}, "F 2p": {"electrons_per_atom": 5.7, "centre_eV": -4.06, "lower_mark_eV": -6.3, "upper_mark_eV": -2.8}}, "shares_within_0.3_eV_of_the_valence_band_top_percent": {"Mo 4d": 64, "F 2p": 33, "Sr 4d": 1, "the rest": 2}, "shares_within_0.3_eV_of_the_conduction_band_bottom_percent": {"Mo 4d": 66, "F 2p": 8, "Sr 4d": 2, "the rest": 24}, "shares_of_the_highest_filled_state_percent": {"Mo 4d": 63, "F 2p": 34, "the rest": 3}, "shares_of_the_lowest_empty_state_percent": {"Mo 4d": 56, "F 2p": 5, "Sr 4d": 4, "the rest": 35}, "other_spins_edge_below_the_valence_band_top_eV": 2.54, "other_spins_edge_above_the_conduction_band_bottom_eV": 0.17, "top_and_bottom_have_opposite_spins": false}, "ground_state": {"method": "r²SCAN+U", "program": "our DFT code", "energy_above_hull_meV_per_atom": 45, "magnetic_order": "ferromagnetic", "kind_of_order_is_decided_in_this_method": false}, "notes_on_the_results": {"notes": ["The highest energy at which Rb 4p holds most of the states is −9.29 eV, and the next band begins 1.25 eV above that.", "The remaining notes are on the crystal's structure and ground state.", "The magnetic order is undecided, since the lowest states are too close to rank with confidence.", "The gap depends on the order: in r²SCAN+U and on the same k-points, another state, with opposed spins and no net moment, has a gap that is 0.08 eV wider."]}, "run_times": {"this_property": ["Our DFT code, r²SCAN+U single point with density of states, 2 runs (18 atoms, 4×4×4 k-mesh, 9×9×9 k-mesh for the density of states, spin-polarised): 85 s to 2.2 min each on 16 vCPUs (Intel Xeon).", "Of these, the runs added for the analysis of the shells (methods run: r²SCAN+U) used 36 vCPU-minutes.", "Of these, the runs added for the analysis of the band edges (methods run: r²SCAN+U) used 23 vCPU-minutes.", "A calculation may also rest on runs that weren't added for it."]}}